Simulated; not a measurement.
{"formula": "Y2Au4Ga3Ge", "space_group": "P-4m2", "property": "optical response and colour of a metal", "method": {"name": "r²SCAN", "program": "dft", "known_error": "In our tests on 21 metals, its reflectance near 633 nm missed the measured one by 4 percentage points in the median, but by 19 to 28 in copper, TiN and AuAl₂, and in an earlier test by 38 in VN."}, "notes": ["The spectrum is that of independent particles, without local fields or spin–orbit coupling. The free electrons' damping isn't calculated, but taken as 0.1 eV. The transitions between bands are smeared by 0.1 eV, and their lifetimes, which would smooth peaks and dips, are left out.", "A reflectance is a flat surface's at normal incidence, and the colour is that of its mirror reflection in daylight. They and ε are means over polarisations. The film is free-standing and has that mean ε, and the sunlight is AM1.5G. The sphere is far smaller than the wavelength, and a value for a range is a mean over photon energy.", "r²SCAN puts the filled d bands of Au too high, so any transitions from them begin too low, in a true metal by some tenths of an eV.", "The lowest plasmon is taken as the first energy at which ε₁ rises through zero with an ε₂ under 2, or under 5 if that zero is sharp. The strongest peak of energy loss can lie far higher. Over 8 eV ε₁ often grazes zero, so the plasmon can be many eV wide, and another zero could have counted. Its energy hasn't been tested against measurement."], "structure": {"cell": {"a": 4.25, "c": 10.902}, "sites": [["Y", "2g", 0, 0.5, 0.2409], ["Au", "1a", 0, 0, 0], ["Au", "1b", 0.5, 0.5, 0], ["Au", "2g", 0, 0.5, 0.6398], ["Ga", "1c", 0.5, 0.5, 0.5], ["Ga", "2g", 0, 0.5, 0.8654], ["Ge", "1d", 0, 0, 0.5]], "relaxed_in": "r²SCAN", "starting_structure": "a calculated one from the Alexandria database"}, "values": {"unscreened_plasma_energy_of_free_electrons_eV": 5.57, "least_unscreened_plasma_energy_over_polarisations_eV": 5.19, "polarisation_of_plasmon_and_onset": "none, as they are those of the mean ε", "lowest_plasmon_eV": 13.6, "interband_onset_eV": null, "reflectance_percent": {"450 nm": 49, "550 nm": 55, "633 nm": 60, "650 nm": 61}, "permittivity_at_633_nm": {"ε1": -7.5, "ε2": 16}, "interband_ε2": {"0.5 eV": 45, "0.75 eV": 35, "1 eV": 22, "1.25 eV": 19, "1.5 eV": 21, "2 eV": 15, "3 eV": 11, "5 eV": 7.6}, "plasmonic_quality_−ε1/ε2_at_633_nm": 0.46, "colour_CIELAB": {"L*": 79, "a*": 2, "b*": 6, "C*": 7}, "sunlight_absorbed_by_an_opaque_piece_percent": 37, "daylight_through_a_10_nm_film_percent": 31, "width_of_hyperbolic_range_eV": 0.0, "absorption_of_a_small_sphere_in_water_um2_per_um3": {"400 to 700 nm": 20, "700 to 1350 nm": 5.8}, "mean_interband_ε2_from_800_to_2500_nm": 27}, "ground_state": {"method": "r²SCAN", "program": "dft", "energy_above_hull_meV_per_atom": 42, "magnetic_order": "none"}, "notes_on_the_results": {"notes": ["The free electrons' plasma energy is 5.57 eV (5.8 across c and 5.2 along c). With the transitions between bands, the lowest plasmon lies at 13.60 eV, where the mean ε₁ rises through zero and ε₂, with the free electrons' part, is 1.1.", "The mean ε₂ of the transitions between bands is already over 1 at 0.3 eV, the lowest energy that is looked at, so no onset is given. A clear window, in which it stays under 1 just above the plasmon, is looked for only where the plasmon lies under 5 eV.", "At 633 nm, by axis, ε is −11 + 18i across c and −1.2 + 13i along c. Depending on the polarisation, it reflects 66% across c and 48% along c, a contrast of 18 points.", "The absorption of a small sphere of it in water has no strong, clear peak between 0.5 and 5 eV, but rises to 69 μm² per μm³ by 5 eV. The sphere's plasmon needs ε₁ near −3.5 and a small ε₂.", "From 2.31 eV to 3.24 eV, ε₁ is negative for one polarisation and positive for another. But to count as hyperbolic it has to be larger in size than ε₂ in both, and no such range is 0.05 eV wide. Within that stretch it comes nearest at 2.76 eV, where ε is −3.3 + 11i across c and 1.6 + 13i along c."]}, "run_times": {"this_property": ["r²SCAN single point with independent-particle optics (10 atoms, 294 k-points, 147-point k-mesh for the optics, 145 bands, k·p interpolation between the k-points): 90 s on 4 vCPUs (AMD EPYC)."]}}